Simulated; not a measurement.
{"formula": "Ba2SrZr2O7", "space_group": "I4/mmm", "property": "large polarons", "method": {"name": "r²SCAN, by Fröhlich's model and Feynman's solution of it, from the band masses, the Born charges and the vibrations at Γ", "program": "dft", "known_error": "In our tests on six simple semiconductors and halides, the electrons' coupling lay within 20% of the value that follows from measurements in five (listed by Devreese, arXiv:cond-mat/0004497) and was half of it in CuCl (whose measured phonon we took from memory), and holes, edges of d or f bands and compounds of Pb, Bi or Po weren't tested."}, "notes": ["The remaining notes are on the crystal's structure and ground state.", "The gap in r²SCAN is typically 20 to 30% too narrow, by our tests."], "caution": "Some of these results are doubtful; see the notes after them.", "values": {"electron_frohlich_coupling": null, "electron_polaron_binding_meV": null, "electron_polaron_mass_m_e": null, "hole_frohlich_coupling": null, "hole_polaron_binding_meV": null, "hole_polaron_mass_m_e": null, "mean_longitudinal_polar_phonon_meV": null}, "structure": {"cell": {"a": 4.175, "c": 21.731}, "sites": [["Ba", "4e", 0, 0, 0.1855], ["Sr", "2a", 0, 0, 0], ["Zr", "4e", 0, 0, 0.4044], ["O", "2b", 0, 0, 0.5], ["O", "4e", 0, 0, 0.3072], ["O", "8g", 0, 0.5, 0.0933]], "relaxed_in": "r²SCAN", "starting_structure": "a calculated one from the Alexandria database"}, "ground_state": {"method": "r²SCAN", "program": "dft", "energy_above_hull_meV_per_atom": 42, "magnetic_order": "none"}, "notes_on_the_results": {"notes": ["A vibration at Γ is imaginary, at 25i cm⁻¹, so the crystal would distort. That vibration's kinetic energy is 75% Sr and 21% O. The model can't be solved with that vibration. ε∞, which doesn't depend on the vibrations, is 4.18."]}, "run_times": {"this_property": ["r²SCAN DFPT Γ-point phonons, permittivity and Born charges with their ground state (12 atoms, 64 k-points, further k-points of its own for the field's response): 52 s on 16 vCPUs (Intel Xeon).", "r²SCAN single point with band energies, 6 runs (12 atoms, 64 k-points): from 7 s (bands at 5 k-points) to 17 s (bands at 49 k-points) on 4 vCPUs (Intel Xeon), summing to 85 s.", "Together these used 20 vCPU-minutes."]}}